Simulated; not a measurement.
{"series": "Mo in place of Ir at the grain boundaries of IrAl (CsCl type)", "what_changes": "the boundary", "about": "These values are gathered from the members' own records, and the series may have further members that aren't given here. A pair of members is compared in the methods that have both. The methods disagree on it if two put it in opposite orders, each by more than any stated margin, and it's otherwise too close to tell if one is within that margin. Signs are counted likewise. A percentage is null where the mean size is within the margin. Agreement between methods doesn't show that they're right.", "quantities": [{"quantity": "segregation energy, in eV: the guest's lowest form at the boundary less its lowest in the bulk, so negative where it's bound", "methods_and_checks": ["r²SCAN relaxations, from a learned potential's search, with the other methods as single points on those structures, scaled to their own lattices. They're at 0 K, with one guest in a small periodic cell. A guest is kept to its named sort of site, in the bulk too, though it may prefer another. In our tests on 6 cases in conducting compounds, twice the area moved the lowest segregation energy by 0.03 eV on average (3% of the mean size, and at most 0.05 eV), and the change in the work of separation by 0.02 eV on average (2% of the mean size, and at most 0.03 eV). Harder searches on other potentials found a form over 0.05 eV lower, in the bulk or at the boundary, in 1 of 20 random cases, and on the faces in 1 of 20. The wider cells were of NiAl, RuAl and TiN, the searches were in those, ZrN and TaN, and neither had a silicide or an antisite. The perfect crystal's energy, from which a segregation energy counts, is corrected to a cell of 432 sites, by r²SCAN's change there, in every method. Too few measurements could be compared to pass or fail our segregation energies in conducting compounds. Against the only one, a loosely measured free energy in NiAl, r²SCAN bound the guest too strongly, by 438% of the measured size."], "members": [{"member": "Σ3 (112)[1-10] symmetric tilt boundary", "r²SCAN": 0.15, "PBEsol": 0.13, "RPBE": 0.14}, {"member": "Σ5 (310)[001] symmetric tilt boundary", "r²SCAN": -0.03, "PBEsol": 0.01, "RPBE": 0.03}, {"member": "Σ3 (111)[1-10] symmetric tilt boundary", "note": "In PBEsol and RPBE, at the boundary, there's no value. Another form or spin state lies over 0.05 eV below r²SCAN's lowest there, in those methods.", "r²SCAN": 0.85}], "agreement": {"margin": 0.05, "all methods": {"on_each_member's_sign": {"agree": 1, "disagree": 0, "too_close_to_tell": 1}, "on_each_pair's_order": {"agree": 1, "disagree": 0}}, "PBEsol against r²SCAN": {"on_each_member's_sign": {"agree": 1, "disagree": 0, "too_close_to_tell": 1}, "on_each_pair's_order": {"agree": 1, "disagree": 0}, "mean_difference": 0.01, "mean_absolute_difference_as_percent_of_the_mean_size": 33.3, "mean_absolute_difference_in_changes_between_members_as_percent_of_their_mean_size": 33.3}, "RPBE against r²SCAN": {"on_each_member's_sign": {"agree": 1, "disagree": 0, "too_close_to_tell": 1}, "on_each_pair's_order": {"agree": 1, "disagree": 0}, "mean_difference": 0.025, "mean_absolute_difference_as_percent_of_the_mean_size": 38.9, "mean_absolute_difference_in_changes_between_members_as_percent_of_their_mean_size": 38.9}}}, {"quantity": "change in the ideal work of separation, in eV for each guest, when the boundary is parted into two free faces, with the guest in its lowest form on or just under either face", "methods_and_checks": ["r²SCAN relaxations, from a learned potential's search, with the other methods as single points on those structures, scaled to their own lattices. They're at 0 K, with one guest in a small periodic cell. A guest is kept to its named sort of site, in the bulk too, though it may prefer another. In our tests on 6 cases in conducting compounds, twice the area moved the lowest segregation energy by 0.03 eV on average (3% of the mean size, and at most 0.05 eV), and the change in the work of separation by 0.02 eV on average (2% of the mean size, and at most 0.03 eV). Harder searches on other potentials found a form over 0.05 eV lower, in the bulk or at the boundary, in 1 of 20 random cases, and on the faces in 1 of 20. The wider cells were of NiAl, RuAl and TiN, the searches were in those, ZrN and TaN, and neither had a silicide or an antisite. Too few measurements could be compared to pass or fail our changes to cohesion in conducting compounds. r²SCAN had the right sign for 0 of 2 guests that mechanical tests find to strengthen NiAl's boundaries, or for 2 of 2 with the guest left where the cut finds it. No other compound was checked."], "members": [{"member": "Σ3 (112)[1-10] symmetric tilt boundary", "r²SCAN": 0.64, "PBEsol": 0.74, "RPBE": 0.74}, {"member": "Σ5 (310)[001] symmetric tilt boundary", "r²SCAN": 0.61, "PBEsol": 0.56, "RPBE": 0.57}, {"member": "Σ3 (111)[1-10] symmetric tilt boundary", "note": "In PBEsol and RPBE, at the boundary, there's no value. Another form or spin state lies over 0.05 eV below r²SCAN's lowest there, in those methods. So its faces are metastable, and the value of a guest that disturbs them is unsure by up to about 0.3 eV.", "r²SCAN": -1.02}], "agreement": {"margin": 0.05, "all methods": {"on_each_member's_sign": {"agree": 2, "disagree": 0}, "on_each_pair's_order": {"agree": 0, "disagree": 0, "too_close_to_tell": 1}}, "PBEsol against r²SCAN": {"on_each_member's_sign": {"agree": 2, "disagree": 0}, "on_each_pair's_order": {"agree": 0, "disagree": 0, "too_close_to_tell": 1}, "mean_difference": 0.025, "mean_absolute_difference_as_percent_of_the_mean_size": 12.0, "mean_absolute_difference_in_changes_between_members_as_percent_of_their_mean_size": null}, "RPBE against r²SCAN": {"on_each_member's_sign": {"agree": 2, "disagree": 0}, "on_each_pair's_order": {"agree": 0, "disagree": 0, "too_close_to_tell": 1}, "mean_difference": 0.03, "mean_absolute_difference_as_percent_of_the_mean_size": 11.2, "mean_absolute_difference_in_changes_between_members_as_percent_of_their_mean_size": null}}}]}